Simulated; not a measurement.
{"formula": "C12H15NO5S", "space_group": "P2_1", "property": "refractive index and optical absorption", "method": {"name": "r²SCAN+rVV10 by independent particles, moved to HSE06's gap, without excitons, local fields, phonons or spin–orbit coupling", "program": "dft", "known_error": "In our tests on three crystals of molecules or rare-gas atoms the refractive index was 6 to 9% too high, partly because their relaxed cells are denser than the measured ones."}, "notes": ["Local fields, which are strong in a molecule or a molecular ion, would lower the index most along its bonds, and can halve the birefringence, though they hardly changed a carbonate's.", "The onsets rest on HSE06's gap, which is too narrow in such crystals, and leave out excitons, which lower a real edge and so take back much of that error, or reverse it. In our two tests, that gap lay 0.3 and 0.4 eV above the measured edge of absorption.", "Coordinates of k are in the reciprocal axes of the conventional cell.", "The remaining notes are on the crystal's structure and ground state.", "In a crystal of molecules, the gap in r²SCAN+rVV10 was typically 35 to 45% narrower than by G₀W₀ in our tests."], "structure": {"cell": {"a": 8.665, "b": 5.829, "c": 12.442, "beta": 101.76}, "sites": [["C", "2a", 0.055, 0, 0.3795], ["C", "2a", 0.0627, 0.9582, 0.8982], ["C", "2a", 0.0833, 0.6087, 0.8107], ["C", "2a", 0.1007, 0.5585, 0.6932], ["C", "2a", 0.1215, 0.7828, 0.3754], ["C", "2a", 0.1377, 0.163, 0.4508], ["C", "2a", 0.241, 0.6736, 0.8877], ["C", "2a", 0.2665, 0.7296, 0.4417], ["C", "2a", 0.2825, 0.11, 0.5176], ["C", "2a", 0.2911, 0.4963, 0.9759], ["C", "2a", 0.3472, 0.8925, 0.5137], ["C", "2a", 0.3493, 0.873, 0.1791], ["H", "2a", 0.0318, 0.4594, 0.8436], ["H", "2a", 0.0582, 0.6539, 0.3204], ["H", "2a", 0.0862, 0.3313, 0.4554], ["H", "2a", 0.1281, 0.3206, 0.2051], ["H", "2a", 0.1531, 0.7081, 0.6612], ["H", "2a", 0.1827, 0.4144, 0.6966], ["H", "2a", 0.2011, 0.4753, 0.0245], ["H", "2a", 0.2245, 0.849, 0.1441], ["H", "2a", 0.3162, 0.5601, 0.4373], ["H", "2a", 0.3133, 0.3319, 0.9401], ["H", "2a", 0.3439, 0.2371, 0.5741], ["H", "2a", 0.3336, 0.7051, 0.8414], ["H", "2a", 0.3676, 0.919, 0.2657], ["H", "2a", 0.401, 0.9998, 0.1328], ["H", "2a", 0.4583, 0.8489, 0.5674], ["O", "2a", 0.01, 0.1324, 0.9314], ["O", "2a", 0.2124, 0.8884, 0.9377], ["O", "2a", 0.3603, 0.43, 0.2146], ["O", "2a", 0.3891, 0.1364, 0.7815], ["O", "2a", 0.4395, 0.5688, 0.046], ["N", "2a", 0.0095, 0.3127, 0.1804], ["S", "2a", 0.4461, 0.6098, 0.1728]], "relaxed_in": "r²SCAN+rVV10", "starting_structure": "a measured one from the Crystallography Open Database"}, "values": {"refractive_index_at_long_wavelengths": 1.67, "electronic_permittivity": 2.8, "refractive_index_at_589_nm": 1.7, "refractive_index_at_589_nm_by_polarisation": {"at 28° from c": 1.58, "along b": 1.73, "at 40° from a": 1.77}, "birefringence_at_long_wavelengths": 0.168, "birefringence_at_589_nm": 0.185, "abbe_number": 37, "onset_of_direct_absorption_at_1_per_μm_eV": 5.44, "onset_above_band_gap_eV": 0.0, "onset_of_direct_absorption_at_10_per_μm_eV": 5.68, "direct_absorption_at_589_nm_per_μm": 0, "efficiency_of_an_ideal_solar_cell_0.5_μm_thick_by_direct_absorption_percent": 0.0}, "ground_state": {"method": "r²SCAN+rVV10", "program": "dft", "energy_above_hull_meV_per_atom": 196, "magnetic_order": "none"}, "notes_on_the_results": {"notes": ["Every transition is moved up by 0.83 eV, which makes the least direct gap 5.44 eV, as in HSE06. That is also its band gap.", "The transition across r²SCAN+rVV10's least direct gap, at the zone-boundary point k = (0, 0, 0.5), is weak: its Kane energy 2|p|²/m is 0.92 eV, as a mean over polarisations. The first transition at that point whose mean Kane energy is 1 eV or more lies 0.37 eV higher.", "Some polarisation reaches 1 per μm at 5.44 eV, and at 5.75 eV all of them do, a spread of 0.31 eV. The first polarisation lies along b and the last at 14° from c, 90° apart.", "Up to 12 eV, the mean ε₂, smoothed by 0.1 eV, has peaks of 4.9 at 6.0 eV and 1.2 at 8.4 eV."]}, "run_times": {"this_property": ["HSE06 single point with band energies (68 atoms, 12 k-points, bands at 6 k-points): 28 s on 16 vCPUs (AMD EPYC).", "r²SCAN+rVV10 single point with independent-particle optics (68 atoms, 32 k-points, 16-point k-mesh for the optics, 259 bands, k·p interpolation between the k-points): 2.1 min on 16 vCPUs (Intel Xeon).", "r²SCAN+rVV10 single point with independent-particle optics (68 atoms, 32 k-points, 1 k-point for the optics, 107 empty bands): 41 s on 16 vCPUs (Intel Xeon).", "Together these used 53 vCPU-minutes."]}}